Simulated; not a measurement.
{"material": "amorphous Si₇₆Y₁₃Al₁₁ oxide", "family": "silicate glasses and oxynitrides", "design": {"base": "Si", "second": "Al", "second_percent": 11, "third": "Y", "third_percent": 13, "fourth": null, "fourth_percent": 0, "nitrogen": 0}, "nominal_atomic_percent": {"Al": 3.82, "O": 65.28, "Si": 26.39, "Y": 4.51}, "method": "One cell of this glass, which learned potentials quenched from the melt and DFT then relaxed. One cell's values scatter about the glass's. Springs kept the hot anions from pairing. So fast a quench leaves more disorder than a real glass has, and the composition may really crystallise or unmix. VASP then calculated the cells in r²SCAN+rVV10 at one k-point, without spin. A cell counts as relaxed if no force is over 0.15 eV/Å. A learned potential proposes how the ions follow a strain or a field, and directions in which it slides are pinned. That can leave one cell's modulus a fifth too high. The moduli are Voigt's averages, an upper bound. Neighbours are counted within 1.32 times the cation's usual distance to its three nearest anions, and their means are over the cations. The mean bond length averages each kind of bond's median. The formation energy is from the elements' crystals and molecules, whose runs had their own cutoff and k-meshes, with no correction. The electrons' responses are plain r²SCAN's. The spectrum is of independent electrons on a finer mesh, with the empty bands raised by HSE06's shift. Tauc's line is fitted where α is 30,000 to 200,000 per cm, and no gap is given where it ends well below the cells' lowest transitions. The index is at 633 nm, from ε∞ in a finite field, with that spectrum's dispersion.", "check_against_measurements": {"summary": "Against measurements on dense films and bulk glasses of oxides and oxynitrides, this method's mean error, and its root-mean-square error in a change, were: density 1% low and 5% (45 cases); Young's modulus 18% low and 21% (29 cases); index 1% high and 3% (34 cases); dielectric constant κ 3% low and 37% (76 cases); Tauc gap 13% low and 23% (31 cases, and 1 with no value). Over amorphous materials of all sorts, they were 1% high and 2% for 50 bond lengths, and 1% high and 13% for 53 coordination numbers. No formation energy or thermal conductivity was compared.", "properties": {"density": {"bar": "met", "least_change_taken_as_resolved": "12%"}, "Young's modulus": {"bar": "missed, with an error in a change of 21% (23% among films), against a bar of 11% and 64% for predicting no change", "least_change_taken_as_resolved": "26%"}, "refractive index": {"bar": "missed, with an error in a change of 4.1% among films, against a bar of 3.5% and 19% for predicting no change", "least_change_taken_as_resolved": "7%"}, "dielectric constant κ": {"bar": "missed, with an error in a change of 37% (45% among films), against a bar of 15% and 90% for predicting no change", "least_change_taken_as_resolved": "45%"}, "Tauc gap": {"bar": "missed, with an error in a change of 23%, against a bar of 9% and 39% for predicting no change", "least_change_taken_as_resolved": "26%"}, "mean bond length": {"bar": "missed, with an error in a change of 2.7% among films, against a bar of 2% and 22% for predicting no change", "least_change_taken_as_resolved": "4%"}, "mean coordination number": {"bar": "missed, with an error in a change of 13% (15% among films), against a bar of 10% and 69% for predicting no change", "least_change_taken_as_resolved": "17%"}}}, "atoms_in_the_cell": {"Al": 3, "O": 64, "Si": 26, "Y": 5}, "density_g_per_cm3": 2.712, "youngs_modulus_gpa": 64.957, "mean_coordination": 4.176, "mean_bond_length_angstrom": 1.749, "formation_energy_ev_per_atom": -3.072, "static_dielectric_constant": 5.591, "refractive_index": 1.556, "tauc_gap_ev": 6.529, "bulk_modulus_gpa": 40.222, "shear_modulus_gpa": 26.387, "electronic_dielectric_constant": 2.39, "hse06_gap_between_levels_at_gamma_ev": 5.954, "failures": [], "structure_from_the_learned_potential": {"cubic_cell_side_angstrom": 11.242, "positions_angstrom": {"Al": [[3.197, 1.519, 0.525], [3.573, 7.455, 9.144], [4.426, 2.468, 8.973]], "O": [[3.293, 8.999, 9.998], [6.577, 8.743, 8.099], [11.006, 5.979, 8.053], [5.254, 1.408, 7.871], [6.629, 10.484, 4.134], [0.471, 8.722, 3.835], [2.828, 2.353, 10.116], [6.17, 0.364, 1.782], [9.4, 4.372, 0.134], [10.947, 0.485, 2.766], [6.724, 4.735, 10.381], [3.59, 11.208, 11.177], [0.833, 1.552, 8.611], [2.699, 4.254, 4.76], [0.896, 9.587, 1.256], [6.366, 7.512, 5.815], [4.587, 4.487, 0.527], [10.387, 1.602, 6.548], [2.402, 9.231, 5.555], [2.827, 8.849, 2.869], [2.32, 5.58, 7.018], [11.123, 9.876, 9.027], [4.556, 6.626, 10.261], [8.426, 9.938, 9.413], [4.347, 7.518, 7.622], [1.887, 6.886, 9.234], [5.036, 7.744, 3.499], [4.309, 2.158, 1.653], [1.632, 2.613, 6.469], [3.747, 0.333, 5.368], [1.345, 4.21, 9.061], [1.15, 2.349, 3.904], [7.824, 1.278, 6.508], [5.805, 10.102, 10.21], [0.155, 4.4, 5.37], [5.998, 2.136, 3.808], [7.366, 3.649, 8.176], [0.27, 7.906, 6.331], [7.251, 7.935, 10.584], [1.204, 0.079, 6.298], [7.175, 9.042, 1.844], [8.582, 11.076, 2.337], [6.017, 6.608, 1.211], [9.525, 6.184, 5.886], [9.381, 8.027, 7.841], [4.644, 9.004, 1.062], [6.61, 6.159, 8.152], [1.825, 10.99, 3.623], [4.521, 5.89, 5.327], [9.504, 2.293, 1.595], [9.09, 1.668, 4.166], [9.648, 4.871, 3.54], [6.76, 5.749, 3.797], [1.754, 1.42, 1.453], [6.671, 3.105, 1.403], [5.594, 2.339, 10.344], [8.917, 3.638, 5.802], [8.876, 1.97, 10.232], [0.145, 2.709, 10.854], [8.495, 6.722, 1.135], [10.147, 7.913, 10.282], [4.731, 4.173, 8.587], [3.494, 6.722, 1.498], [2.077, 6.785, 4.739]], "Si": [[4.349, 9.861, 10.95], [9.833, 4.777, 5.1], [2.395, 10.823, 5.323], [2.955, 5.662, 5.506], [7.215, 7.697, 0.999], [0.671, 1.426, 7.009], [6.264, 4.661, 8.696], [4.061, 8.058, 2.271], [10.33, 7.031, 6.972], [5.928, 7.445, 7.361], [9.471, 1.099, 2.703], [1.382, 9.509, 2.748], [1.298, 8.132, 5.119], [5.728, 6.686, 4.547], [5.874, 3.612, 0.051], [1.152, 1.145, 2.864], [1.387, 3.409, 5.088], [5.748, 1.874, 2.266], [9.032, 2.025, 5.749], [7.084, 10.512, 2.616], [9.783, 9.025, 9.109], [1.356, 5.63, 8.311], [4.622, 6.097, 0.503], [6.974, 9.197, 9.573], [9.773, 2.779, 0.022], [1.238, 2.711, 9.674]], "Y": [[5.834, 0.783, 5.464], [8.014, 4.854, 2.319], [1.019, 8.834, 10.499], [7.371, 1.617, 8.707], [8.854, 6.08, 10.276]]}}, "structure_relaxed_by_dft": {"cubic_cell_side_angstrom": 11.175, "positions_angstrom": {"Al": [[3.202, 1.543, 0.536], [3.548, 7.407, 9.054], [4.393, 2.429, 8.91]], "O": [[3.289, 8.951, 9.903], [6.531, 8.695, 8.028], [10.888, 5.937, 8.006], [5.215, 1.343, 7.83], [6.507, 10.394, 4.131], [0.496, 8.645, 3.824], [2.826, 2.361, 10.067], [6.118, 0.342, 1.755], [9.341, 4.344, 0.076], [10.871, 0.479, 2.619], [6.672, 4.695, 10.326], [3.536, 11.154, 11.127], [0.831, 1.526, 8.611], [2.66, 4.209, 4.708], [0.92, 9.513, 1.233], [6.392, 7.405, 5.759], [4.523, 4.442, 0.516], [10.281, 1.696, 6.613], [2.415, 9.221, 5.548], [2.864, 8.862, 2.88], [2.309, 5.507, 6.98], [11.059, 9.876, 8.944], [4.509, 6.562, 10.171], [8.354, 9.94, 9.322], [4.343, 7.42, 7.538], [1.853, 6.866, 9.153], [5.025, 7.647, 3.479], [4.309, 2.168, 1.672], [1.633, 2.592, 6.469], [3.642, 0.46, 5.334], [1.293, 4.195, 9.045], [1.016, 2.322, 3.937], [7.751, 1.269, 6.479], [5.762, 10.093, 10.127], [0.132, 4.391, 5.426], [6.042, 2.103, 3.803], [7.39, 3.576, 8.173], [0.337, 7.829, 6.327], [7.201, 7.911, 10.507], [1.107, 0.083, 6.266], [7.134, 8.96, 1.861], [8.498, 11.009, 2.366], [5.973, 6.554, 1.179], [9.442, 6.198, 5.817], [9.314, 8.044, 7.743], [4.635, 8.95, 1.04], [6.64, 6.106, 8.12], [1.763, 10.942, 3.614], [4.561, 5.753, 5.292], [9.384, 2.343, 1.633], [9.113, 1.628, 4.185], [9.695, 4.883, 3.481], [6.784, 5.661, 3.723], [1.783, 1.502, 1.487], [6.651, 3.076, 1.391], [5.548, 2.297, 10.288], [8.794, 3.661, 5.704], [8.821, 1.882, 10.219], [0.145, 2.664, 10.851], [8.462, 6.665, 1.085], [10.068, 7.899, 10.177], [4.735, 4.114, 8.482], [3.446, 6.696, 1.482], [2.164, 6.765, 4.718]], "Si": [[4.314, 9.819, 10.876], [9.768, 4.785, 5.053], [2.331, 10.809, 5.301], [2.983, 5.596, 5.477], [7.177, 7.636, 0.987], [0.635, 1.433, 7.013], [6.267, 4.596, 8.639], [4.051, 8.013, 2.262], [10.261, 7.015, 6.914], [5.93, 7.368, 7.297], [9.398, 1.095, 2.696], [1.388, 9.45, 2.733], [1.348, 8.086, 5.106], [5.747, 6.577, 4.496], [5.821, 3.577, 0.061], [1.115, 1.164, 2.849], [1.347, 3.391, 5.094], [5.749, 1.86, 2.265], [8.95, 2.049, 5.74], [7.004, 10.425, 2.625], [9.717, 9.027, 9.018], [1.316, 5.596, 8.254], [4.571, 6.054, 0.488], [6.918, 9.168, 9.499], [9.703, 2.749, 0.039], [1.227, 2.697, 9.66]], "Y": [[5.754, 0.779, 5.48], [8.069, 4.778, 2.249], [1.016, 8.805, 10.403], [7.338, 1.517, 8.695], [8.79, 6.045, 10.137]]}}, "run_times": ["melt and quench on the learned potential PET-MAD-S 1.6 (with VASP's single points, to correct its pressure), 6 runs (98 atoms): 6,887 to 7,353 s each on 4 vCPUs (AMD EPYC).", "r²SCAN+rVV10 relaxation in VASP, 6 runs (98 atoms): 366 to 889 s each on 16 vCPUs (AMD EPYC).", "r²SCAN response to a field in VASP, 4 runs (98 atoms): 1,442 to 2,403 s each on 16 vCPUs (AMD EPYC).", "r²SCAN+rVV10 force constants in VASP, 4 runs (98 atoms): 547 to 620 s each on 16 vCPUs (AMD EPYC, Intel Xeon).", "r²SCAN+rVV10 elastic constants in VASP, 6 runs (98 atoms): 605 to 1,158 s each on 16 vCPUs (AMD EPYC, Intel Xeon).", "HSE06 levels in VASP, 4 runs (98 atoms): 121 to 241 s each on 16 vCPUs (AMD EPYC).", "r²SCAN optical spectrum in VASP, 4 runs (98 atoms): 551 to 676 s each on 16 vCPUs (AMD EPYC).", "r²SCAN response to a field in VASP (again, by damped steps, as the Born charges had missed their sum rule) (98 atoms): 1,093 s on 16 vCPUs (Intel Xeon)."]}